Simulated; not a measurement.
{"formula": "Cu2GaAlTe4", "space_group": "I-4", "property": "band gap under pressure", "method": {"name": "r²SCAN+rVV10, from cells of slightly less and more volume with the shape and atoms relaxed, at 0 K", "program": "dft", "known_error": "In our tests of r²SCAN on nine mostly stiff crystals without moments, the gap's dE/d ln V was on average 1.0 eV from the measured one and its dE/dP 7 meV per GPa, though a soft crystal's error per GPa can be many times that."}, "notes": ["The slopes leave out spin–orbit coupling, which can change them.", "The remaining notes are on the crystal's structure and ground state.", "r²SCAN+rVV10 puts Cu's and Ag's filled d levels too high, so such a compound's gap is typically 0.6 to 1.1 eV too narrow, and can close.", "With spin–orbit coupling a gap in r²SCAN+rVV10 is usually too narrow, so it needn't be nearer the real one than the gap without."], "values": {"gap_slope_with_pressure_meV_per_GPa": 37.4, "gap_slope_with_log_volume_eV": -2.18, "least_direct_gap_slope_with_log_volume_eV": -4.37, "hydrostatic_bulk_modulus_GPa": 58.3}, "structure": {"cell": {"a": 6.009, "c": 11.951}, "sites": [["Cu", "2a", 0, 0, 0], ["Cu", "2c", 0, 0.5, 0.25], ["Ga", "2b", 0, 0, 0.5], ["Al", "2d", 0, 0.5, 0.75], ["Te", "8g", 0.2395, 0.2497, 0.1253]], "relaxed_in": "r²SCAN+rVV10", "starting_structure": "a calculated one from the Open Quantum Materials Database"}, "ground_state": {"method": "r²SCAN+rVV10", "program": "dft", "energy_above_hull_meV_per_atom": 1, "band_gap_eV": 0.98, "band_gap_with_spin_orbit_eV": 0.82, "magnetic_order": "none"}, "notes_on_the_results": {"notes": ["With 2% less and more volume (steps of 0.02 in ln V), and the shape and atoms relaxed, the pressure changes by +1.22 and −1.11 GPa, which is a bulk modulus of 58.3 GPa. Each 1% of volume changes a by 0.34% and c by 0.32%.", "The r²SCAN+rVV10 gap changes by +44 meV when squeezed and by −43 meV when stretched, so dE/d ln V is −2.18 eV and dE/dP is 37.4 meV per GPa.", "The least direct gap changes by +86 meV when squeezed and by −88 meV when stretched, so its dE/d ln V is −4.37 eV and its dE/dP is 74.9 meV per GPa."]}, "run_times": {"this_property": ["r²SCAN+rVV10 relaxation in a fixed cell, 5 runs (8 atoms, 200 k-points): from 12 s (1 step) to 45 s (3 steps) on 16 vCPUs (AMD EPYC), summing to 2.0 min.", "r²SCAN+rVV10 single point with band energies, 3 runs (8 atoms, 4×4×4 k-mesh, bands at 44 k-points): 25 to 26 s each on 4 vCPUs (AMD EPYC), summing to 76 s.", "Together these used 38 vCPU-minutes."]}}